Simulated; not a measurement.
{"formula": "VCoAs", "space_group": "Pnma", "property": "electric field gradients and quadrupole couplings", "method": {"name": "r²SCAN", "program": "dft", "known_error": "In our tests on 74 crystals, none a known magnet or with a U, 83 quadrupole couplings lay typically 10% from the measured ones, but small ones can be far off, and in four salts with nearly degenerate d orbitals Fe's Mössbauer splittings were mostly 1.6 to 3 times too large."}, "notes": ["The gradients are for atoms at rest. Vzz is the tensor's principal value of largest size. A coupling is the size of eQVzz/h, for the isotope's tabulated quadrupole moment Q (Stone, IAEA, INDC(NDS)-0833, 2021).", "The gradients are those of the magnetic state, whose order, uneven filling of the orbitals or slight distortion can give a site a gradient or an asymmetry that the structure's symmetry forbids. Where it makes a site's atoms differ, the largest is given. An NQR line leaves out the hyperfine field of that order, which would split it.", "The remaining notes are on the crystal's structure and ground state.", "r²SCAN can choose the wrong magnetic order, or give one to a crystal that really has none."], "caution": "Some of these results are doubtful; see the notes after them.", "values": {"sites": {"V": {"Vzz_1e21_V_per_m2": 1.75, "asymmetry": 0.77, "isotope": "51V", "quadrupole_coupling_size_MHz": 2.2, "highest_NQR_line_MHz": 0.443}, "Co": {"Vzz_1e21_V_per_m2": 0.86, "asymmetry": 0.87, "isotope": "59Co", "quadrupole_coupling_size_MHz": 8.69, "highest_NQR_line_MHz": 1.71}, "As": {"Vzz_1e21_V_per_m2": 1.33, "asymmetry": 0.24, "Vzz_axis": "at 80° to its shortest bond (to Co)", "isotope": "75As", "quadrupole_coupling_size_MHz": 9.97, "highest_NQR_line_MHz": 5.03}}}, "structure": {"cell": {"a": 6.032, "b": 3.73, "c": 6.866}, "sites": [["V", "4c", 0.0241, 0.25, 0.1793], ["Co", "4c", 0.1406, 0.25, 0.5601], ["As", "4c", 0.2629, 0.25, 0.8767]], "relaxed_in": "r²SCAN", "starting_structure": "a calculated one from the Materials Project"}, "ground_state": {"method": "r²SCAN", "program": "dft", "energy_above_hull_meV_per_atom": 0, "magnetic_order": "antiferromagnetic"}, "notes_on_the_results": {"notes": ["By Löwdin's projections, As's p orbital along the axis of Vzz holds 1.30 electrons, and the two across it 1.31 each on average. These counts move charge from anions to cations, so they compare only between sites with like neighbours, and to about 0.03 electron. In our tests an imbalance of under 0.2 electron followed the gradient poorly.", "Where the asymmetry is near 1, Vzz's sign and axis say little.", "The remaining notes are on the crystal's structure and ground state.", "Learned potentials relaxed some other structures of this formula and put them higher, and DFT didn't calculate them, so one may still be lower.", "Calculated moments can open a gap as narrow as this crystal's in one that is really a metal, as r²SCAN's do in TaSe₂, though a real gap may also be wider."]}, "run_times": {"this_property": ["r²SCAN single point with electric field gradients (12 atoms, 240 k-points, spin-polarised): 4.2 min on 4 vCPUs (AMD EPYC).", "r²SCAN single point (12 atoms, 240 k-points, spin-polarised): 5.6 min on 4 vCPUs (AMD EPYC).", "Together these used 39 vCPU-minutes."]}}